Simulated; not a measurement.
{"material": "amorphous Al₀.₆In₀.₄O₁.₂₉N₀.₁₄ on 4H-SiC", "family": "amorphous insulators on GaN and silicon carbide", "design": {"channel": "4H-SiC", "host": "Al", "guest": "In", "share": 0.4, "nitrogen": 0.1}, "what": "one periodic stack of amorphous Al₀.₆In₀.₄O₁.₂₉N₀.₁₄ and 4H-SiC(0001), with two interfaces", "formula": "Al29In19C120H24N8O72Si120", "method": "Quenched from the melt with the learned potential PET-MAD, and partly relaxed in r²SCAN with the channel's inner planes held. The barriers use this stack's line-up, HSE06 edges for the channel, and dielectric-dependent PBE0 edges for the vibrating glass. The channel is two mirrored halves, whose backs are capped with hydrogen and face each other across a gap.", "check_against_measurements": {"summary": "Barriers for holes were compared with 18 photoemission values from three groups, mostly of simple oxides on GaN. A change of insulator within one group's values was 0.63 eV off, against 1.03 eV for predicting no change, but among the metal oxides alone it was hardly better than predicting no change. Barriers for electrons failed the same check (1.6 eV off, no better than no change), and oxynitrides, the interface's own dipole and the other properties are unchecked.", "properties": {"barrier for holes": {"bar": "missed, with an error in a change of 0.63 eV, where 0.5 was allowed and predicting no change gives 1.03", "least_change_taken_as_resolved": "0.65 eV"}}, "failed": {"barrier for electrons": "an error in a change of 1.63 eV, against a bar of 0.50 and 1.60 for predicting no change"}}, "known_limit": "Against 12 measured cases on GaN and SiC, ten of this method's conduction edges were within about 0.8 eV, as often high as low. MgO's was about 3 eV too low, and that of an oxide of Al and Ti 1.5 eV too high. So a change in the barrier for electrons between insulators was no better than predicting none.", "caveats": ["By our own rule, a cell is partly crystallised if its cations' strongest Bragg peak is over half a perfect crystal's. Glassy ones have 0.15 to 0.4 of it, and some lie between.", "The hybrid's gaps of these glasses can miss those of real films by about 2 eV either way. Silica's is 9.9 eV against a measured 8.9 (Afanas'ev and Stesmans, 2000), and MgO's barriers on GaN are 2.3 eV for holes and 0.1 for electrons, against a measured 1.2 and 2.8 (Supardan and colleagues, 2019)."], "against_photoemission": "This very pair wasn't compared. In the check's Al₂O₃ on 4H-SiC, the insulator's conduction edge over the channel's valence edge is 0.82 eV below one group's measured value, and the barrier for holes is 0.71 eV above one group's measured value. Nitrogen moves the valence edge, and this design may miss by another amount.", "quench_ps": 13.8, "partly_crystallised": false, "strongest_bragg_peak_of_the_cations": 0.204, "barriers_ev": {"electrons": -0.642, "holes": 1.408}, "r2scan_gap_at_one_k_point_ev": 0.623, "largest_force_left_ev_angstrom": 0.054, "structure_from_learned_potential": {"lattice_angstrom": [[9.228, 5.328, 0.0], [-9.228, 5.328, 0.0], [0.0, 0.0, 46.065]], "sites_fractional": [["Si", 0.003, 0.5059, 0.5954], ["Si", 0.1646, 0.844, 0.5977], ["Si", 0.9968, 0.0044, 0.5955], ["Si", 0.1677, 0.3433, 0.5937], ["Si", 0.3345, 0.6726, 0.5952], ["Si", 0.338, 0.176, 0.5956], ["Si", 0.499, 0.5092, 0.5933], ["Si", 0.6696, 0.8429, 0.5949], ["Si", 0.4999, 0.0049, 0.5948], ["Si", 0.6652, 0.335, 0.5963], ["Si", 0.8266, 0.6647, 0.597], ["Si", 0.8364, 0.175, 0.5933], ["C", 0.1676, 0.6766, 0.5826], ["C", 0.3321, 0.0055, 0.5823], ["C", 0.1673, 0.1714, 0.583], ["C", 0.333, 0.507, 0.5799], ["C", 0.5004, 0.8385, 0.5818], ["C", 0.5016, 0.3403, 0.5814], ["C", 0.6687, 0.6738, 0.5814], ["C", 0.8357, 0.0062, 0.5803], ["C", 0.6655, 0.1703, 0.5812], ["C", 0.8331, 0.5022, 0.5829], ["C", 0.9957, 0.835, 0.5833], ["C", 0.0021, 0.3416, 0.5803], ["Si", 0.1668, 0.6689, 0.5409], ["Si", 0.3327, 0.0005, 0.5407], ["Si", 0.1667, 0.1673, 0.5407], ["Si", 0.3331, 0.5013, 0.5397], ["Si", 0.5, 0.8341, 0.5405], ["Si", 0.5003, 0.3341, 0.5404], ["Si", 0.6676, 0.6681, 0.5403], ["Si", 0.8338, 0.0006, 0.5399], ["Si", 0.6661, 0.1672, 0.5403], ["Si", 0.8331, 0.5002, 0.541], ["Si", 0.9989, 0.833, 0.5411], ["Si", 0.0005, 0.3351, 0.5398], ["C", 0.1667, 0.5, 0.5267], ["C", 0.3333, 0.8333, 0.5267], ["C", 0.1667, 1.0, 0.5267], ["C", 0.3333, 0.3333, 0.5267], ["C", 0.5, 0.6667, 0.5267], ["C", 0.5, 0.1667, 0.5267], ["C", 0.6667, 0.5, 0.5267], ["C", 0.8333, 0.8333, 0.5267], ["C", 0.6667, 1.0, 0.5267], ["C", 0.8333, 0.3333, 0.5267], ["C", 0.0, 0.6667, 0.5267], ["C", 0.0, 0.1667, 0.5267], ["Si", 0.1667, 0.5, 0.4856], ["Si", 0.3333, 0.8333, 0.4856], ["Si", 0.1667, 1.0, 0.4856], ["Si", 0.3333, 0.3333, 0.4856], ["Si", 0.5, 0.6667, 0.4856], ["Si", 0.5, 0.1667, 0.4856], ["Si", 0.6667, 0.5, 0.4856], ["Si", 0.8333, 0.8333, 0.4856], ["Si", 0.6667, 1.0, 0.4856], ["Si", 0.8333, 0.3333, 0.4856], ["Si", 0.0, 0.6667, 0.4856], ["Si", 0.0, 0.1667, 0.4856], ["C", 0.1667, 0.6667, 0.4719], ["C", 0.3333, 0.0, 0.4719], ["C", 0.1667, 0.1667, 0.4719], ["C", 0.3333, 0.5, 0.4719], ["C", 0.5, 0.8333, 0.4719], ["C", 0.5, 0.3333, 0.4719], ["C", 0.6667, 0.6667, 0.4719], ["C", 0.8333, 0.0, 0.4719], ["C", 0.6667, 0.1667, 0.4719], ["C", 0.8333, 0.5, 0.4719], ["C", 0.0, 0.8333, 0.4719], ["C", 0.0, 0.3333, 0.4719], ["Si", 0.1667, 0.6667, 0.4309], ["Si", 0.3333, 0.0, 0.4309], ["Si", 0.1667, 0.1667, 0.4309], ["Si", 0.3333, 0.5, 0.4309], ["Si", 0.5, 0.8333, 0.4309], ["Si", 0.5, 0.3333, 0.4309], ["Si", 0.6667, 0.6667, 0.4309], ["Si", 0.8333, 0.0, 0.4309], ["Si", 0.6667, 0.1667, 0.4309], ["Si", 0.8333, 0.5, 0.4309], ["Si", 0.0, 0.8333, 0.4309], ["Si", 0.0, 0.3333, 0.4309], ["C", 1.0, 0.5, 0.4174], ["C", 0.1667, 0.8333, 0.4174], ["C", 0.0, 0.0, 0.4174], ["C", 0.1667, 0.3333, 0.4174], ["C", 0.3333, 0.6667, 0.4174], ["C", 0.3333, 0.1667, 0.4174], ["C", 0.5, 0.5, 0.4174], ["C", 0.6667, 0.8333, 0.4174], ["C", 0.5, 1.0, 0.4174], ["C", 0.6667, 0.3333, 0.4174], ["C", 0.8333, 0.6667, 0.4174], ["C", 0.8333, 0.1667, 0.4174], ["Si", 1.0, 0.5, 0.3763], ["Si", 0.1667, 0.8333, 0.3763], ["Si", 0.0, 0.0, 0.3763], ["Si", 0.1667, 0.3333, 0.3763], ["Si", 0.3333, 0.6667, 0.3763], ["Si", 0.3333, 0.1667, 0.3763], ["Si", 0.5, 0.5, 0.3763], ["Si", 0.6667, 0.8333, 0.3763], ["Si", 0.5, 1.0, 0.3763], ["Si", 0.6667, 0.3333, 0.3763], ["Si", 0.8333, 0.6667, 0.3763], ["Si", 0.8333, 0.1667, 0.3763], ["C", 0.1667, 0.6667, 0.3626], ["C", 0.3333, 0.0, 0.3626], ["C", 0.1667, 0.1667, 0.3626], ["C", 0.3333, 0.5, 0.3626], ["C", 0.5, 0.8333, 0.3626], ["C", 0.5, 0.3333, 0.3626], ["C", 0.6667, 0.6667, 0.3626], ["C", 0.8333, 0.0, 0.3626], ["C", 0.6667, 0.1667, 0.3626], ["C", 0.8333, 0.5, 0.3626], ["C", 0.0, 0.8333, 0.3626], ["C", 0.0, 0.3333, 0.3626], ["H", 0.1667, 0.6667, 0.3393], ["H", 0.3333, 0.0, 0.3393], ["H", 0.1667, 0.1667, 0.3393], ["H", 0.3333, 0.5, 0.3393], ["H", 0.5, 0.8333, 0.3393], ["H", 0.5, 0.3333, 0.3393], ["H", 0.6667, 0.6667, 0.3393], ["H", 0.8333, 0.0, 0.3393], ["H", 0.6667, 0.1667, 0.3393], ["H", 0.8333, 0.5, 0.3393], ["H", 0.0, 0.8333, 0.3393], ["H", 0.0, 0.3333, 0.3393], ["Si", 0.9985, 0.5007, 0.0007], ["Si", 0.1637, 0.8305, 0.9997], ["Si", 0.9989, 0.9981, 0.0013], ["Si", 0.1645, 0.3303, 0.9995], ["Si", 0.3301, 0.6652, 0.0005], ["Si", 0.3318, 0.1639, 0.9979], ["Si", 0.4984, 0.4972, 0.9983], ["Si", 0.6684, 0.8334, 0.0004], ["Si", 0.4991, 0.9972, 0.9986], ["Si", 0.6654, 0.3334, 0.0013], ["Si", 0.8328, 0.6683, 0.0029], ["Si", 0.8315, 0.1645, 0.9977], ["C", 0.1637, 0.6651, 0.0142], ["C", 0.3334, 0.9985, 0.0125], ["C", 0.1665, 0.1648, 0.0131], ["C", 0.332, 0.4975, 0.0128], ["C", 0.5011, 0.8331, 0.013], ["C", 0.497, 0.3306, 0.0132], ["C", 0.6641, 0.6653, 0.0137], ["C", 0.8331, 0.0009, 0.0137], ["C", 0.6656, 0.1647, 0.0124], ["C", 0.8327, 0.5007, 0.0146], ["C", 0.9993, 0.8333, 0.0148], ["C", 0.9975, 0.3321, 0.0126], ["Si", 0.166, 0.6663, 0.0548], ["Si", 0.3338, 0.0001, 0.054], ["Si", 0.1671, 0.1665, 0.0544], ["Si", 0.3331, 0.4993, 0.0541], ["Si", 0.5004, 0.8337, 0.0544], ["Si", 0.4988, 0.3325, 0.0543], ["Si", 0.6656, 0.6663, 0.0548], ["Si", 0.8333, 0.0006, 0.0546], ["Si", 0.6663, 0.1658, 0.0541], ["Si", 0.8334, 0.5002, 0.0553], ["Si", 0.0002, 0.8336, 0.0553], ["Si", 0.9995, 0.3329, 0.0542], ["C", 0.1667, 0.5, 0.0682], ["C", 0.3333, 0.8333, 0.0682], ["C", 0.1667, 1.0, 0.0682], ["C", 0.3333, 0.3333, 0.0682], ["C", 0.5, 0.6667, 0.0682], ["C", 0.5, 0.1667, 0.0682], ["C", 0.6667, 0.5, 0.0682], ["C", 0.8333, 0.8333, 0.0682], ["C", 0.6667, 1.0, 0.0682], ["C", 0.8333, 0.3333, 0.0682], ["C", 0.0, 0.6667, 0.0682], ["C", 0.0, 0.1667, 0.0682], ["Si", 0.1667, 0.5, 0.1093], ["Si", 0.3333, 0.8333, 0.1093], ["Si", 0.1667, 1.0, 0.1093], ["Si", 0.3333, 0.3333, 0.1093], ["Si", 0.5, 0.6667, 0.1093], ["Si", 0.5, 0.1667, 0.1093], ["Si", 0.6667, 0.5, 0.1093], ["Si", 0.8333, 0.8333, 0.1093], ["Si", 0.6667, 1.0, 0.1093], ["Si", 0.8333, 0.3333, 0.1093], ["Si", 0.0, 0.6667, 0.1093], ["Si", 0.0, 0.1667, 0.1093], ["C", 0.1667, 0.6667, 0.123], ["C", 0.3333, 0.0, 0.123], ["C", 0.1667, 0.1667, 0.123], ["C", 0.3333, 0.5, 0.123], ["C", 0.5, 0.8333, 0.123], ["C", 0.5, 0.3333, 0.123], ["C", 0.6667, 0.6667, 0.123], ["C", 0.8333, 0.0, 0.123], ["C", 0.6667, 0.1667, 0.123], ["C", 0.8333, 0.5, 0.123], ["C", 0.0, 0.8333, 0.123], ["C", 0.0, 0.3333, 0.123], ["Si", 0.1667, 0.6667, 0.164], ["Si", 0.3333, 0.0, 0.164], ["Si", 0.1667, 0.1667, 0.164], ["Si", 0.3333, 0.5, 0.164], ["Si", 0.5, 0.8333, 0.164], ["Si", 0.5, 0.3333, 0.164], ["Si", 0.6667, 0.6667, 0.164], ["Si", 0.8333, 0.0, 0.164], ["Si", 0.6667, 0.1667, 0.164], ["Si", 0.8333, 0.5, 0.164], ["Si", 0.0, 0.8333, 0.164], ["Si", 0.0, 0.3333, 0.164], ["C", 1.0, 0.5, 0.1775], ["C", 0.1667, 0.8333, 0.1775], ["C", 0.0, 0.0, 0.1775], ["C", 0.1667, 0.3333, 0.1775], ["C", 0.3333, 0.6667, 0.1775], ["C", 0.3333, 0.1667, 0.1775], ["C", 0.5, 0.5, 0.1775], ["C", 0.6667, 0.8333, 0.1775], ["C", 0.5, 1.0, 0.1775], ["C", 0.6667, 0.3333, 0.1775], ["C", 0.8333, 0.6667, 0.1775], ["C", 0.8333, 0.1667, 0.1775], ["Si", 1.0, 0.5, 0.2186], ["Si", 0.1667, 0.8333, 0.2186], ["Si", 0.0, 0.0, 0.2186], ["Si", 0.1667, 0.3333, 0.2186], ["Si", 0.3333, 0.6667, 0.2186], ["Si", 0.3333, 0.1667, 0.2186], ["Si", 0.5, 0.5, 0.2186], ["Si", 0.6667, 0.8333, 0.2186], ["Si", 0.5, 1.0, 0.2186], ["Si", 0.6667, 0.3333, 0.2186], ["Si", 0.8333, 0.6667, 0.2186], ["Si", 0.8333, 0.1667, 0.2186], ["C", 0.1667, 0.6667, 0.2323], ["C", 0.3333, 0.0, 0.2323], ["C", 0.1667, 0.1667, 0.2323], ["C", 0.3333, 0.5, 0.2323], ["C", 0.5, 0.8333, 0.2323], ["C", 0.5, 0.3333, 0.2323], ["C", 0.6667, 0.6667, 0.2323], ["C", 0.8333, 0.0, 0.2323], ["C", 0.6667, 0.1667, 0.2323], ["C", 0.8333, 0.5, 0.2323], ["C", 0.0, 0.8333, 0.2323], ["C", 0.0, 0.3333, 0.2323], ["H", 0.1667, 0.6667, 0.2556], ["H", 0.3333, 0.0, 0.2556], ["H", 0.1667, 0.1667, 0.2556], ["H", 0.3333, 0.5, 0.2556], ["H", 0.5, 0.8333, 0.2556], ["H", 0.5, 0.3333, 0.2556], ["H", 0.6667, 0.6667, 0.2556], ["H", 0.8333, 0.0, 0.2556], ["H", 0.6667, 0.1667, 0.2556], ["H", 0.8333, 0.5, 0.2556], ["H", 0.0, 0.8333, 0.2556], ["H", 0.0, 0.3333, 0.2556], ["N", 0.6552, 0.9536, 0.8857], ["Al", 0.1781, 0.5246, 0.6513], ["N", 0.9358, 0.7122, 0.8058], ["O", 0.1, 0.7576, 0.8558], ["N", 0.2661, 0.8707, 0.7936], ["N", 0.3301, 0.1613, 0.9599], ["O", 0.4805, 0.5122, 0.875], ["Al", 0.8232, 0.6454, 0.7735], ["In", 0.2607, 0.4448, 0.8836], ["O", 0.3206, 0.6725, 0.9663], ["Al", 0.1022, 0.7183, 0.815], ["O", 0.5057, 0.4972, 0.9632], ["Al", 0.8313, 0.5158, 0.9499], ["O", 0.4657, 0.0906, 0.6841], ["In", 0.2965, 0.5974, 0.7147], ["O", 0.1542, 0.1475, 0.7915], ["In", 0.1454, 0.1411, 0.9366], ["O", 0.6722, 0.2721, 0.7279], ["Al", 0.6714, 0.8781, 0.696], ["Al", 0.2233, 0.1438, 0.7183], ["In", 0.9991, 0.3409, 0.9371], ["O", 0.5162, 0.7997, 0.7676], ["In", 0.9758, 0.2539, 0.7017], ["Al", 0.8105, 0.6109, 0.8343], ["N", 0.8119, 0.0578, 0.6839], ["Al", 0.2552, 0.7723, 0.8727], ["In", 0.3079, 0.9695, 0.9371], ["O", 0.9332, 0.7691, 0.7438], ["O", 0.4156, 0.2755, 0.7238], ["O", 0.7661, 0.5024, 0.9159], ["O", 0.9241, 0.0785, 0.8452], ["O", 0.6825, 0.3579, 0.9659], ["Al", 0.7708, 0.3, 0.7613], ["In", 0.0044, 0.8887, 0.8713], ["O", 0.9066, 0.4558, 0.6915], ["O", 0.9473, 0.3148, 0.7513], ["Al", 0.8401, 0.8272, 0.9479], ["O", 0.7048, 0.7444, 0.6788], ["Al", 0.827, 0.0264, 0.6464], ["O", 0.1512, 0.8254, 0.9651], ["O", 0.3533, 0.1842, 0.632], ["O", 0.8054, 0.6425, 0.6334], ["O", 0.508, 0.0556, 0.7578], ["O", 0.6601, 0.4791, 0.8124], ["O", 0.6844, 0.8649, 0.6299], ["O", 0.7261, 0.2609, 0.7974], ["O", 0.087, 0.171, 0.7332], ["O", 0.9879, 0.9813, 0.965], ["In", 0.2793, 0.064, 0.8048], ["In", 0.6184, 0.9434, 0.932], ["Al", 0.6642, 0.3163, 0.8279], ["O", 0.2226, 0.3631, 0.8412], ["In", 0.1461, 0.8207, 0.7513], ["O", 0.7699, 0.4515, 0.8561], ["In", 0.7935, 0.1161, 0.8125], ["O", 0.8339, 0.4909, 0.7579], ["Al", 0.322, 0.6702, 0.9296], ["O", 0.4973, 0.527, 0.6281], ["O", 0.012, 0.2585, 0.8022], ["O", 0.6506, 0.3194, 0.6316], ["O", 0.7219, 0.5607, 0.7131], ["O", 0.1775, 0.0085, 0.9046], ["O", 0.191, 0.677, 0.675], ["O", 0.8489, 0.8526, 0.9112], ["O", 0.1762, 0.3674, 0.6289], ["Al", 0.5275, 0.4607, 0.7134], ["O", 0.1823, 0.5086, 0.9167], ["O", 0.1549, 0.8655, 0.6341], ["Al", 0.8329, 0.7596, 0.7103], ["O", 0.5172, 0.4408, 0.6754], ["O", 0.4977, 0.9904, 0.9621], ["O", 0.7943, 0.7349, 0.8576], ["O", 0.3305, 0.6704, 0.6308], ["Al", 0.246, 0.5378, 0.8236], ["O", 0.2659, 0.0109, 0.7291], ["In", 0.5141, 0.346, 0.9367], ["O", 0.9854, 0.0036, 0.6326], ["In", 0.3813, 0.8644, 0.6652], ["O", 0.4969, 0.7154, 0.9197], ["N", 0.5275, 0.2336, 0.9015], ["O", 0.8368, 0.6734, 0.9658], ["In", 0.6414, 0.7368, 0.8858], ["N", 0.1877, 0.4209, 0.6843], ["O", 0.1486, 0.3133, 0.964], ["Al", 0.5628, 0.9994, 0.8552], ["O", 0.8496, 0.3035, 0.9039], ["O", 0.1836, 0.1163, 0.68], ["O", 0.6897, 0.1872, 0.8522], ["O", 0.3841, 0.9508, 0.8618], ["O", 0.8342, 0.0199, 0.776], ["O", 0.2896, 0.7983, 0.9112], ["Al", 0.0184, 0.1752, 0.7683], ["O", 0.983, 0.8141, 0.6835], ["Al", 0.6377, 0.6024, 0.6539], ["In", 0.9766, 0.6297, 0.664], ["In", 0.3013, 0.3296, 0.6602], ["O", 0.6679, 0.6741, 0.774], ["O", 0.7542, 0.8569, 0.727], ["O", 0.413, 0.5692, 0.8073], ["In", 0.3573, 0.1306, 0.8728], ["O", 0.693, 0.8404, 0.9643], ["O", 0.459, 0.2322, 0.8307], ["O", 0.4792, 0.5749, 0.7299], ["Al", 0.4757, 0.1313, 0.7253], ["O", 0.4809, 0.8072, 0.6964], ["O", 0.261, 0.4938, 0.7593], ["In", 0.4702, 0.4451, 0.8314], ["O", 0.8299, 0.1592, 0.9619], ["N", 0.1179, 0.5639, 0.8043], ["O", 0.0206, 0.5111, 0.6312], ["Al", 0.7051, 0.849, 0.7629], ["O", 0.1444, 0.6353, 0.739], ["O", 0.1698, 0.0741, 0.8463], ["O", 0.9776, 0.4982, 0.9642], ["O", 0.4926, 0.0152, 0.631], ["O", 0.8477, 0.1762, 0.6278], ["O", 0.2832, 0.6323, 0.8587], ["Al", 0.454, 0.6037, 0.7684], ["Al", 0.0859, 0.9575, 0.6586], ["Al", 0.8003, 0.4549, 0.7193], ["O", 0.0709, 0.2267, 0.9046], ["Al", 0.7265, 0.36, 0.8903], ["O", 0.5675, 0.9563, 0.8176], ["Al", 0.5066, 0.1748, 0.6497], ["Al", 0.4614, 0.9187, 0.7836], ["In", 0.8633, 0.1403, 0.882], ["Al", 0.0956, 0.1849, 0.8261], ["Al", 0.1021, 0.5, 0.7671]]}, "structure_after_r2scan": {"lattice_angstrom": [[9.228, 5.328, 0.0], [-9.228, 5.328, 0.0], [0.0, 0.0, 46.065]], "sites_fractional": [["Si", 0.0019, 0.5013, 0.5951], ["Si", 0.163, 0.8386, 0.5971], ["Si", 0.9958, 0.0001, 0.5954], ["Si", 0.1671, 0.3387, 0.5936], ["Si", 0.3335, 0.6681, 0.5951], ["Si", 0.3363, 0.1714, 0.5952], ["Si", 0.4981, 0.5054, 0.5934], ["Si", 0.6683, 0.8391, 0.595], ["Si", 0.4984, 0.0002, 0.5943], ["Si", 0.6634, 0.3301, 0.5963], ["Si", 0.8252, 0.6597, 0.5969], ["Si", 0.8355, 0.1709, 0.5937], ["C", 0.1666, 0.6724, 0.5825], ["C", 0.3309, 0.0016, 0.5819], ["C", 0.166, 0.1674, 0.5828], ["C", 0.3322, 0.5031, 0.5799], ["C", 0.4991, 0.8343, 0.5817], ["C", 0.5005, 0.3369, 0.5813], ["C", 0.6677, 0.6705, 0.5814], ["C", 0.8347, 0.0028, 0.5804], ["C", 0.6652, 0.1666, 0.5812], ["C", 0.8321, 0.498, 0.5828], ["C", 0.9943, 0.8312, 0.5832], ["C", 0.001, 0.3374, 0.5803], ["Si", 0.1667, 0.6682, 0.5409], ["Si", 0.3325, 0.9999, 0.5406], ["Si", 0.1665, 0.1666, 0.5407], ["Si", 0.3331, 0.5008, 0.5398], ["Si", 0.4998, 0.8333, 0.5405], ["Si", 0.5002, 0.3337, 0.5405], ["Si", 0.6676, 0.6677, 0.5405], ["Si", 0.8337, 0.0001, 0.54], ["Si", 0.6663, 0.1667, 0.5404], ["Si", 0.8328, 0.4993, 0.541], ["Si", 0.9984, 0.8323, 0.5411], ["Si", 0.0002, 0.3343, 0.5399], ["C", 0.1667, 0.5, 0.5267], ["C", 0.3333, 0.8333, 0.5267], ["C", 0.1667, 1.0, 0.5267], ["C", 0.3333, 0.3333, 0.5267], ["C", 0.5, 0.6667, 0.5267], ["C", 0.5, 0.1667, 0.5267], ["C", 0.6667, 0.5, 0.5267], ["C", 0.8333, 0.8333, 0.5267], ["C", 0.6667, 1.0, 0.5267], ["C", 0.8333, 0.3333, 0.5267], ["C", 0.0, 0.6667, 0.5267], ["C", 0.0, 0.1667, 0.5267], ["Si", 0.1667, 0.5, 0.4856], ["Si", 0.3333, 0.8333, 0.4856], ["Si", 0.1667, 1.0, 0.4856], ["Si", 0.3333, 0.3333, 0.4856], ["Si", 0.5, 0.6667, 0.4856], ["Si", 0.5, 0.1667, 0.4856], ["Si", 0.6667, 0.5, 0.4856], ["Si", 0.8333, 0.8333, 0.4856], ["Si", 0.6667, 1.0, 0.4856], ["Si", 0.8333, 0.3333, 0.4856], ["Si", 0.0, 0.6667, 0.4856], ["Si", 0.0, 0.1667, 0.4856], ["C", 0.1667, 0.6667, 0.4719], ["C", 0.3333, 0.0, 0.4719], ["C", 0.1667, 0.1667, 0.4719], ["C", 0.3333, 0.5, 0.4719], ["C", 0.5, 0.8333, 0.4719], ["C", 0.5, 0.3333, 0.4719], ["C", 0.6667, 0.6667, 0.4719], ["C", 0.8333, 0.0, 0.4719], ["C", 0.6667, 0.1667, 0.4719], ["C", 0.8333, 0.5, 0.4719], ["C", 0.0, 0.8333, 0.4719], ["C", 0.0, 0.3333, 0.4719], ["Si", 0.1667, 0.6667, 0.4309], ["Si", 0.3333, 0.0, 0.4309], ["Si", 0.1667, 0.1667, 0.4309], ["Si", 0.3333, 0.5, 0.4309], ["Si", 0.5, 0.8333, 0.4309], ["Si", 0.5, 0.3333, 0.4309], ["Si", 0.6667, 0.6667, 0.4309], ["Si", 0.8333, 0.0, 0.4309], ["Si", 0.6667, 0.1667, 0.4309], ["Si", 0.8333, 0.5, 0.4309], ["Si", 0.0, 0.8333, 0.4309], ["Si", 0.0, 0.3333, 0.4309], ["C", 1.0, 0.5, 0.4174], ["C", 0.1667, 0.8333, 0.4174], ["C", 0.0, 0.0, 0.4174], ["C", 0.1667, 0.3333, 0.4174], ["C", 0.3333, 0.6667, 0.4174], ["C", 0.3333, 0.1667, 0.4174], ["C", 0.5, 0.5, 0.4174], ["C", 0.6667, 0.8333, 0.4174], ["C", 0.5, 1.0, 0.4174], ["C", 0.6667, 0.3333, 0.4174], ["C", 0.8333, 0.6667, 0.4174], ["C", 0.8333, 0.1667, 0.4174], ["Si", 1.0, 0.5, 0.3763], ["Si", 0.1667, 0.8333, 0.3763], ["Si", 0.0, 0.0, 0.3763], ["Si", 0.1667, 0.3333, 0.3763], ["Si", 0.3333, 0.6667, 0.3763], ["Si", 0.3333, 0.1667, 0.3763], ["Si", 0.5, 0.5, 0.3763], ["Si", 0.6667, 0.8333, 0.3763], ["Si", 0.5, 1.0, 0.3763], ["Si", 0.6667, 0.3333, 0.3763], ["Si", 0.8333, 0.6667, 0.3763], ["Si", 0.8333, 0.1667, 0.3763], ["C", 0.1667, 0.6667, 0.3626], ["C", 0.3333, 0.0, 0.3626], ["C", 0.1667, 0.1667, 0.3626], ["C", 0.3333, 0.5, 0.3626], ["C", 0.5, 0.8333, 0.3626], ["C", 0.5, 0.3333, 0.3626], ["C", 0.6667, 0.6667, 0.3626], ["C", 0.8333, 0.0, 0.3626], ["C", 0.6667, 0.1667, 0.3626], ["C", 0.8333, 0.5, 0.3626], ["C", 0.0, 0.8333, 0.3626], ["C", 0.0, 0.3333, 0.3626], ["H", 0.1667, 0.6667, 0.3393], ["H", 0.3333, 0.0, 0.3393], ["H", 0.1667, 0.1667, 0.3393], ["H", 0.3333, 0.5, 0.3393], ["H", 0.5, 0.8333, 0.3393], ["H", 0.5, 0.3333, 0.3393], ["H", 0.6667, 0.6667, 0.3393], ["H", 0.8333, 0.0, 0.3393], ["H", 0.6667, 0.1667, 0.3393], ["H", 0.8333, 0.5, 0.3393], ["H", 0.0, 0.8333, 0.3393], ["H", 0.0, 0.3333, 0.3393], ["Si", 0.0009, 0.4991, 0.0008], ["Si", 0.1635, 0.8279, 0.9999], ["Si", 0.9998, 0.9969, 0.0014], ["Si", 0.1661, 0.3291, 0.9994], ["Si", 0.3317, 0.6641, 0.0002], ["Si", 0.3335, 0.162, 0.998], ["Si", 0.4994, 0.4959, 0.9982], ["Si", 0.6702, 0.8317, 0.0003], ["Si", 0.5013, 0.9955, 0.9983], ["Si", 0.6677, 0.3328, 0.0011], ["Si", 0.8338, 0.6664, 0.0031], ["Si", 0.8335, 0.1633, 0.9977], ["C", 0.1657, 0.6638, 0.0142], ["C", 0.3345, 0.9963, 0.0123], ["C", 0.1679, 0.1637, 0.013], ["C", 0.3332, 0.4969, 0.0127], ["C", 0.5025, 0.8314, 0.0128], ["C", 0.4988, 0.3295, 0.0131], ["C", 0.665, 0.6637, 0.0136], ["C", 0.8341, 0.9996, 0.0137], ["C", 0.6669, 0.1638, 0.0122], ["C", 0.8346, 0.4995, 0.0145], ["C", 0.0001, 0.832, 0.0149], ["C", 0.9994, 0.3309, 0.0126], ["Si", 0.1662, 0.666, 0.0548], ["Si", 0.334, 0.9996, 0.0539], ["Si", 0.1673, 0.1662, 0.0544], ["Si", 0.3332, 0.4992, 0.0541], ["Si", 0.5007, 0.8333, 0.0543], ["Si", 0.4991, 0.3322, 0.0542], ["Si", 0.6656, 0.666, 0.0547], ["Si", 0.8334, 0.0004, 0.0546], ["Si", 0.6664, 0.1656, 0.054], ["Si", 0.8338, 0.5001, 0.0553], ["Si", 0.0002, 0.8333, 0.0553], ["Si", 0.9998, 0.3327, 0.0542], ["C", 0.1667, 0.5, 0.0682], ["C", 0.3333, 0.8333, 0.0682], ["C", 0.1667, 1.0, 0.0682], ["C", 0.3333, 0.3333, 0.0682], ["C", 0.5, 0.6667, 0.0682], ["C", 0.5, 0.1667, 0.0682], ["C", 0.6667, 0.5, 0.0682], ["C", 0.8333, 0.8333, 0.0682], ["C", 0.6667, 1.0, 0.0682], ["C", 0.8333, 0.3333, 0.0682], ["C", 0.0, 0.6667, 0.0682], ["C", 0.0, 0.1667, 0.0682], ["Si", 0.1667, 0.5, 0.1093], ["Si", 0.3333, 0.8333, 0.1093], ["Si", 0.1667, 1.0, 0.1093], ["Si", 0.3333, 0.3333, 0.1093], ["Si", 0.5, 0.6667, 0.1093], ["Si", 0.5, 0.1667, 0.1093], ["Si", 0.6667, 0.5, 0.1093], ["Si", 0.8333, 0.8333, 0.1093], ["Si", 0.6667, 1.0, 0.1093], ["Si", 0.8333, 0.3333, 0.1093], ["Si", 0.0, 0.6667, 0.1093], ["Si", 0.0, 0.1667, 0.1093], ["C", 0.1667, 0.6667, 0.123], ["C", 0.3333, 0.0, 0.123], ["C", 0.1667, 0.1667, 0.123], ["C", 0.3333, 0.5, 0.123], ["C", 0.5, 0.8333, 0.123], ["C", 0.5, 0.3333, 0.123], ["C", 0.6667, 0.6667, 0.123], ["C", 0.8333, 0.0, 0.123], ["C", 0.6667, 0.1667, 0.123], ["C", 0.8333, 0.5, 0.123], ["C", 0.0, 0.8333, 0.123], ["C", 0.0, 0.3333, 0.123], ["Si", 0.1667, 0.6667, 0.164], ["Si", 0.3333, 0.0, 0.164], ["Si", 0.1667, 0.1667, 0.164], ["Si", 0.3333, 0.5, 0.164], ["Si", 0.5, 0.8333, 0.164], ["Si", 0.5, 0.3333, 0.164], ["Si", 0.6667, 0.6667, 0.164], ["Si", 0.8333, 0.0, 0.164], ["Si", 0.6667, 0.1667, 0.164], ["Si", 0.8333, 0.5, 0.164], ["Si", 0.0, 0.8333, 0.164], ["Si", 0.0, 0.3333, 0.164], ["C", 1.0, 0.5, 0.1775], ["C", 0.1667, 0.8333, 0.1775], ["C", 0.0, 0.0, 0.1775], ["C", 0.1667, 0.3333, 0.1775], ["C", 0.3333, 0.6667, 0.1775], ["C", 0.3333, 0.1667, 0.1775], ["C", 0.5, 0.5, 0.1775], ["C", 0.6667, 0.8333, 0.1775], ["C", 0.5, 1.0, 0.1775], ["C", 0.6667, 0.3333, 0.1775], ["C", 0.8333, 0.6667, 0.1775], ["C", 0.8333, 0.1667, 0.1775], ["Si", 1.0, 0.5, 0.2186], ["Si", 0.1667, 0.8333, 0.2186], ["Si", 0.0, 0.0, 0.2186], ["Si", 0.1667, 0.3333, 0.2186], ["Si", 0.3333, 0.6667, 0.2186], ["Si", 0.3333, 0.1667, 0.2186], ["Si", 0.5, 0.5, 0.2186], ["Si", 0.6667, 0.8333, 0.2186], ["Si", 0.5, 1.0, 0.2186], ["Si", 0.6667, 0.3333, 0.2186], ["Si", 0.8333, 0.6667, 0.2186], ["Si", 0.8333, 0.1667, 0.2186], ["C", 0.1667, 0.6667, 0.2323], ["C", 0.3333, 0.0, 0.2323], ["C", 0.1667, 0.1667, 0.2323], ["C", 0.3333, 0.5, 0.2323], ["C", 0.5, 0.8333, 0.2323], ["C", 0.5, 0.3333, 0.2323], ["C", 0.6667, 0.6667, 0.2323], ["C", 0.8333, 0.0, 0.2323], ["C", 0.6667, 0.1667, 0.2323], ["C", 0.8333, 0.5, 0.2323], ["C", 0.0, 0.8333, 0.2323], ["C", 0.0, 0.3333, 0.2323], ["H", 0.1667, 0.6667, 0.2556], ["H", 0.3333, 0.0, 0.2556], ["H", 0.1667, 0.1667, 0.2556], ["H", 0.3333, 0.5, 0.2556], ["H", 0.5, 0.8333, 0.2556], ["H", 0.5, 0.3333, 0.2556], ["H", 0.6667, 0.6667, 0.2556], ["H", 0.8333, 0.0, 0.2556], ["H", 0.6667, 0.1667, 0.2556], ["H", 0.8333, 0.5, 0.2556], ["H", 0.0, 0.8333, 0.2556], ["H", 0.0, 0.3333, 0.2556], ["N", 0.6661, 0.9445, 0.8855], ["Al", 0.1758, 0.5122, 0.6511], ["N", 0.9438, 0.6911, 0.8039], ["O", 0.1112, 0.7469, 0.8551], ["N", 0.2778, 0.8488, 0.7928], ["N", 0.333, 0.1553, 0.9598], ["O", 0.4914, 0.5067, 0.8741], ["Al", 0.8147, 0.6138, 0.7735], ["In", 0.2729, 0.4396, 0.8833], ["O", 0.3235, 0.671, 0.9659], ["Al", 0.1078, 0.6939, 0.8142], ["O", 0.505, 0.4931, 0.9631], ["Al", 0.8378, 0.5162, 0.9502], ["O", 0.4592, 0.0704, 0.6827], ["In", 0.2883, 0.5763, 0.7149], ["O", 0.1605, 0.1069, 0.7939], ["In", 0.1502, 0.1367, 0.937], ["O", 0.6687, 0.2464, 0.7222], ["Al", 0.6693, 0.8599, 0.696], ["Al", 0.2261, 0.1142, 0.7181], ["In", 0.0052, 0.3382, 0.9372], ["O", 0.5199, 0.7822, 0.7667], ["In", 0.9558, 0.2476, 0.7017], ["Al", 0.8236, 0.6014, 0.8343], ["N", 0.807, 0.0432, 0.6843], ["Al", 0.2677, 0.764, 0.872], ["In", 0.3088, 0.9577, 0.9385], ["O", 0.9262, 0.7362, 0.7431], ["O", 0.416, 0.2517, 0.7233], ["O", 0.7845, 0.51, 0.9155], ["O", 0.9362, 0.0825, 0.8442], ["O", 0.687, 0.3587, 0.9657], ["Al", 0.7326, 0.2524, 0.7596], ["In", 0.0172, 0.8752, 0.8732], ["O", 0.9092, 0.4375, 0.6913], ["O", 0.9243, 0.2983, 0.7484], ["Al", 0.8443, 0.8236, 0.9484], ["O", 0.6983, 0.7247, 0.6786], ["Al", 0.8251, 0.0202, 0.6466], ["O", 0.1472, 0.819, 0.9652], ["O", 0.349, 0.1751, 0.6316], ["O", 0.8025, 0.631, 0.6331], ["O", 0.5444, 0.0637, 0.7593], ["O", 0.6714, 0.4676, 0.8131], ["O", 0.6824, 0.8621, 0.6299], ["O", 0.7399, 0.2499, 0.798], ["O", 0.0909, 0.1327, 0.7347], ["O", 0.9899, 0.9794, 0.965], ["In", 0.2911, 0.0343, 0.8095], ["In", 0.6219, 0.9354, 0.9314], ["Al", 0.679, 0.3053, 0.8285], ["O", 0.2305, 0.3494, 0.8413], ["In", 0.1409, 0.7939, 0.752], ["O", 0.7863, 0.444, 0.8563], ["In", 0.8109, 0.1085, 0.8101], ["O", 0.7888, 0.4486, 0.7578], ["Al", 0.3296, 0.6626, 0.9294], ["O", 0.4963, 0.5213, 0.6281], ["O", 0.0323, 0.2391, 0.7971], ["O", 0.6455, 0.3101, 0.6315], ["O", 0.7219, 0.537, 0.7094], ["O", 0.1866, 0.9995, 0.9058], ["O", 0.1898, 0.664, 0.6754], ["O", 0.858, 0.8423, 0.9115], ["O", 0.1759, 0.3599, 0.6289], ["Al", 0.5263, 0.4373, 0.7123], ["O", 0.1902, 0.5026, 0.9158], ["O", 0.1503, 0.8533, 0.6335], ["Al", 0.828, 0.7357, 0.7096], ["O", 0.5074, 0.4162, 0.6745], ["O", 0.5021, 0.9868, 0.9616], ["O", 0.8101, 0.7285, 0.8573], ["O", 0.3281, 0.6627, 0.6308], ["Al", 0.2518, 0.5208, 0.8231], ["O", 0.2761, 0.9844, 0.7296], ["In", 0.5151, 0.3393, 0.9377], ["O", 0.9843, 0.9966, 0.6326], ["In", 0.3832, 0.8484, 0.6643], ["O", 0.5036, 0.7058, 0.9191], ["N", 0.542, 0.2393, 0.9019], ["O", 0.8382, 0.6702, 0.9662], ["In", 0.6542, 0.7287, 0.8859], ["N", 0.1773, 0.4023, 0.6842], ["O", 0.1527, 0.3108, 0.9639], ["Al", 0.5756, 0.989, 0.8543], ["O", 0.8582, 0.3006, 0.9039], ["O", 0.184, 0.0937, 0.68], ["O", 0.7017, 0.1761, 0.8524], ["O", 0.3963, 0.9438, 0.8609], ["O", 0.8433, 0.984, 0.7779], ["O", 0.3004, 0.7932, 0.9107], ["Al", 0.0311, 0.1185, 0.7696], ["O", 0.9785, 0.7968, 0.683], ["Al", 0.6333, 0.5811, 0.6541], ["In", 0.9744, 0.6142, 0.6642], ["In", 0.2882, 0.3085, 0.6609], ["O", 0.6633, 0.647, 0.7735], ["O", 0.754, 0.8361, 0.7268], ["O", 0.4148, 0.548, 0.806], ["In", 0.3705, 0.1241, 0.8745], ["O", 0.6965, 0.8373, 0.9641], ["O", 0.4702, 0.2199, 0.8315], ["O", 0.4768, 0.5504, 0.729], ["Al", 0.4783, 0.1122, 0.7227], ["O", 0.478, 0.7906, 0.6968], ["O", 0.2588, 0.474, 0.7586], ["In", 0.4804, 0.4331, 0.8308], ["O", 0.8339, 0.1581, 0.9619], ["N", 0.1125, 0.5325, 0.8048], ["O", 0.0199, 0.5033, 0.631], ["Al", 0.7067, 0.8227, 0.7628], ["O", 0.129, 0.6032, 0.7403], ["O", 0.1794, 0.0615, 0.8485], ["O", 0.9819, 0.4956, 0.9643], ["O", 0.4886, 0.0054, 0.6303], ["O", 0.8486, 0.1714, 0.6282], ["O", 0.2948, 0.624, 0.8575], ["Al", 0.4517, 0.5815, 0.767], ["Al", 0.0799, 0.9404, 0.658], ["Al", 0.7994, 0.432, 0.7193], ["O", 0.0767, 0.2199, 0.9046], ["Al", 0.7404, 0.3646, 0.8913], ["O", 0.5822, 0.9454, 0.817], ["Al", 0.5004, 0.1632, 0.6491], ["Al", 0.4762, 0.9073, 0.7833], ["In", 0.8694, 0.1398, 0.8809], ["Al", 0.1086, 0.1718, 0.826], ["Al", 0.0884, 0.4578, 0.7675]]}, "definitions": "The barrier for holes is the channel's valence edge less the insulator's, and that for electrons is the insulator's conduction edge less the channel's. By our own rule, the glass's valence edge passes over one filled level for every 20 anions, which in oxides usually puts it 0.2 to 0.7 eV under the highest, and with nitrogen can put it further. Its conduction edge passes over up to as many empty levels that are spread over fewer than ten atoms.", "run_times": ["r²SCAN and HSE06 on the channel's crystal (8 atoms): 8 s on 16 vCPUs (Intel Xeon).", "melt, quench and vibrations of the glass with PET-MAD, 6 runs (122 atoms): 2,618 to 3,286 s each on 4 vCPUs (AMD EPYC).", "r²SCAN relaxation of the glass in the DFT code, 6 runs (122 atoms): 115 to 211 s each on 16 vCPUs (AMD EPYC, Intel Xeon).", "levels of the glass in the DFT code, once with HSE06 and twice with dielectric-dependent PBE0, 6 runs (122 atoms): 217 to 727 s each on 16 vCPUs (AMD EPYC, Intel Xeon).", "melt and quench of the insulator on the channel with PET-MAD, 10 runs (296 atoms): 1,375 to 2,156 s each on 16 vCPUs (AMD EPYC).", "r²SCAN relaxation of the stack in the DFT code, 10 runs (392 atoms): 170 to 705 s each on 16 vCPUs (AMD EPYC, Intel Xeon)."]}